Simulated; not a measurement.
{"formula": "BaF2", "space_group": "Pnma", "property": "point defect", "of": {"defect": "O on F's site", "site": ["F", "4c", 0.3578, 0.25, 0.4308]}, "method": {"name": "HSE06 supercell at one k-point, with the atoms held where r²SCAN left them after a search in PBEsol, and corrected for its size", "program": "VASP 6.6.1, with our DFT code for the band gap and the permittivities, and pydefect 0.10.1 for the correction"}, "notes": ["The remaining notes are on the crystal's structure and ground state.", "A real form can lie above another if it is made at high pressure or temperature. DFT can also misrank two forms, as r²SCAN puts rutile above anatase, and hcp Co above bcc.", "The gap of a halide in r²SCAN is typically 25 to 35% too narrow, by our tests."], "caution": "Some of these results are doubtful; see the notes after them.", "structure": {"cell": {"a": 6.692, "b": 4.042, "c": 7.929}, "sites": [["Ba", "4c", 0.2492, 0.25, 0.1161], ["F", "4c", 0.3578, 0.25, 0.4308], ["F", "4c", 0.4699, 0.25, 0.8305]], "relaxed_in": "r²SCAN", "starting_structure": "a calculated one from the Materials Project"}, "values": {"host_band_gap_eV": 9.12, "stable_charges": [2, 1, 0, -1], "transition_levels": [{"charges": "+2/+1", "above_valence_band_eV": 1.21, "below_conduction_band_eV": 7.91}, {"charges": "+1/0", "above_valence_band_eV": 1.8, "below_conduction_band_eV": 7.32}, {"charges": "0/-1", "above_valence_band_eV": 4.22, "below_conduction_band_eV": 4.9}]}, "ground_state": {"method": "r²SCAN", "program": "our DFT code", "energy_above_hull_meV_per_atom": 20, "magnetic_order": "none"}, "notes_on_the_results": {"notes": ["Charges from +3 to −1 were calculated, in a supercell of 48 atoms whose images lie 10.4 Å apart. There, at one mean-value k-point, away from Γ, VASP relaxed 23 defect structures with PBEsol, and then, with r²SCAN, the best at each charge that the defect held. A relaxation stops, often at its first step in the second functional, once it is predicted to gain under 4 meV more in the first or 8 meV in the second, and that gain is counted. One that runs out of steps may have up to 50 meV left. The size correction (after Kumagai and Oba) uses a static permittivity of 10.1 to 11.3 by axis. Of two sites it is on the one that is lowest at a charge of −1, by 0.01 eV in PBEsol. Its other charges were started only there, and on another site its levels may differ.", "VASP then ran HSE06 on five of the defect's structures and on the perfect cell, with the atoms held. Those are the states that were stable in r²SCAN or might become so, and the hybrid hasn't tested any other charge. The valence-band top is the perfect cell's highest level, moved by r²SCAN's step from its k-point to the true top, and the gap of 9.1 eV is HSE06's by our DFT code.", "As the Fermi level rises through the gap, the defect's charge goes from +2 to +1, then 0, then −1. (+2/+1) lies 1.21 eV above the valence-band top and 7.91 eV below the conduction-band bottom. (+1/0) lies 1.80 eV above the valence-band top and 7.32 eV below the conduction-band bottom. (0/−1) lies 4.22 eV above the valence-band top and 4.90 eV below the conduction-band bottom.", "Counting from the valence-band top, the study from r²SCAN's energies, in the same gap, has (+2/+1) at 1.22 eV; (+1/0) at 1.88 eV; (0/−1) at 4.17 eV.", "At a charge of −1, it has 4 Ba at 2.49 to 2.54 Å and 6 F at 3.08 to 3.21 Å, where F had 4 Ba at 2.60 to 2.65 Å and 6 F at 2.98 to 3.12 Å. At a charge of 0, with one unpaired electron and 93% of the atoms' spin on one O, it has 4 Ba at 2.61 to 2.69 Å and 6 F at 2.94 to 3.12 Å, where F had 4 Ba at 2.60 to 2.65 Å and 6 F at 2.98 to 3.12 Å. At a charge of +1, with two unpaired electrons and 80% of the atoms' spin on one O, it has 6 F at 2.22 to 3.21 Å and 3 Ba at 2.68 to 2.76 Å, where F had 4 Ba at 2.60 to 2.65 Å and 6 F at 2.98 to 3.12 Å (of which 1 Ba is now 3.10 Å away), and lies 0.4 Å off the site. At a charge of +2, with one unpaired electron and 68% of the atoms' spin on one O, it has 3 F at 1.45 to 2.32 Å, where F had 4 Ba at 2.60 to 2.65 Å and 6 F at 2.98 to 3.12 Å (of which 4 Ba are now 2.81 to 5.10 Å away and 4 F are now 4.50 to 4.74 Å away), and lies 2.3 Å off the site.", "At a charge of +2, HSE06 leaves a force of 1.5 eV/Å, net of any in the perfect cell, on an atom, so that state might gain up to some tenths of an eV by relaxing.", "Each charge's spin was chosen at a k-point that splits degenerate levels, and in PBEsol unless another came close there, so a higher one may be the true one. At a charge of +2 it has moved so far that it is really an interstitial beside a vacancy. Only the nearest neighbours are listed, so longer bonds may be left out.", "In r²SCAN another spin lay about as low at a charge of +1. The hybrid wasn't run with that spin, so such a charge may be more stable than it seems here.", "In the study in r²SCAN, the last hole at a charge of +2 is bound hardly more deeply, if at all, than one that traps itself in the perfect crystal, which gains 1.56 eV with its self-interaction avoided. So it may belong or pass to the host, and that charge may not be stable. HSE06 often makes so wide a gap too narrow, by a few tenths of an eV or, in the widest, by over 2 eV, so levels may lie further from one edge or both than is given, and one just inside the true gap may be missed.", "The remaining notes are on the crystal's structure and ground state.", "The crystal lies 20 meV per atom above another structure of this formula, a measured one (COD 9009004) in space group Fm-3m."], "on_the_method": {"known_error": "Only two deep acceptors' levels were checked, which were 0.06 and 0.13 eV deeper than measured."}}, "run_times": {"this_property": ["Our DFT code, r²SCAN single point (12 atoms, 54 k-points): 9 s on 4 vCPUs (AMD EPYC).", "Our DFT code, HSE06 single point (12 atoms, 45 k-points): 27 s on 16 vCPUs (AMD EPYC).", "Our DFT code, r²SCAN single point with band energies (12 atoms, 108 k-points, bands at 4 k-points): 12 s on 4 vCPUs (AMD EPYC).", "Our DFT code, r²SCAN DFPT Γ-point phonons, permittivity and Born charges with their ground state (12 atoms, 54 k-points, further k-points of its own for the field's response): 25 s on 16 vCPUs (AMD EPYC).", "pydefect, finite-size charge corrections, 29 runs: 1 to 4 s each on 4 vCPUs (AMD EPYC), summing to 70 s.", "Its runs, timed or not, include those on the perfect crystal, and the semilocal search for the defect's structures."]}}